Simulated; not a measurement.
{"material": "amorphous NdScO₃ on 4H-SiC", "family": "amorphous insulators on GaN and silicon carbide", "design": {"channel": "4H-SiC", "host": "Sc", "guest": "Nd", "share": 0.5, "nitrogen": 0}, "what": "one cell of amorphous NdScO₃", "formula": "Nd20Sc20O60", "method": "Quenched from the melt with the learned potential PET-MAD, which also gave the vibrations, and relaxed with its cell in r²SCAN (our DFT code). The gap with vibrations is from one snapshot, so its difference from the gap at rest is noisy. A gap is at Γ. It passes over one filled level for every 20 anions, and up to as many empty ones that are spread over fewer than ten atoms. The optical permittivity is from r²SCAN in VASP.", "check_against_measurements": {"summary": "Barriers for holes were compared with 18 photoemission values from three groups, mostly of simple oxides on GaN. A change of insulator within one group's values was 0.63 eV off, against 1.03 eV for predicting no change, but among the metal oxides alone it was hardly better than predicting no change. Barriers for electrons failed the same check (1.6 eV off, no better than no change), and oxynitrides, the interface's own dipole and the other properties are unchecked.", "properties": {"barrier for holes": {"bar": "missed, with an error in a change of 0.63 eV, where 0.5 was allowed and predicting no change gives 1.03", "least_change_taken_as_resolved": "0.65 eV"}}, "failed": {"barrier for electrons": "an error in a change of 1.63 eV, against a bar of 0.50 and 1.60 for predicting no change"}}, "known_limit": "Against 12 measured cases on GaN and SiC, ten of this method's conduction edges were within about 0.8 eV, as often high as low. MgO's was about 3 eV too low, and that of an oxide of Al and Ti 1.5 eV too high. So a change in the barrier for electrons between insulators was no better than predicting none. Where our DFT code holds a lanthanide's 4f shell in the core, it uses pslibrary's PAW files with an added f projector. That projector was set by agreement with VASP, so a repeat in VASP isn't wholly independent.", "caveats": ["The learned potential treated Nd as La. DFT has Nd with its 4f shell in the core, so the edges leave out any 4f levels.", "By our own rule, a cell is partly crystallised if its cations' strongest Bragg peak is over half a perfect crystal's. Glassy ones have 0.15 to 0.4 of it, and some lie between.", "The hybrid's gaps of these glasses can miss those of real films by about 2 eV either way. Silica's is 9.9 eV against a measured 8.9 (Afanas'ev and Stesmans, 2000), and MgO's barriers on GaN are 2.3 eV for holes and 0.1 for electrons, against a measured 1.2 and 2.8 (Supardan and colleagues, 2019)."], "quench_ps": 13.8, "partly_crystallised": false, "density_g_cm3": 5.271, "optical_permittivity_zz": 4.052, "gap_ev": {"r2scan": 4.177, "hse06": 5.182, "dielectric_dependent_pbe0": 5.895, "dielectric_dependent_pbe0_with_vibrations": 5.55}, "cations": {"Nd": {"anions_around": 6.4, "median_bond_angstrom": 2.416}, "Sc": {"anions_around": 5.6, "median_bond_angstrom": 2.104}}, "largest_force_left_ev_angstrom": 0.051, "structure_from_learned_potential": {"lattice_angstrom": [[11.539, 0.0, 0.0], [0.0, 11.539, 0.0], [0.0, 0.0, 11.539]], "sites_fractional": [["Nd", 0.8933, 0.7156, 0.4328], ["Nd", 0.143, 0.6396, 0.9488], ["Nd", 0.4359, 0.9511, 0.7655], ["Sc", 0.6349, 0.8688, 0.0116], ["Sc", 0.1126, 0.9092, 0.9165], ["O", 0.5171, 0.1311, 0.8243], ["O", 0.998, 0.5454, 0.8177], ["Nd", 0.5547, 0.2822, 0.494], ["O", 0.6017, 0.3325, 0.7009], ["O", 0.4884, 0.7306, 0.3689], ["O", 0.3056, 0.3655, 0.1562], ["O", 0.7389, 0.7253, 0.9929], ["O", 0.6624, 0.4553, 0.4803], ["Nd", 0.2329, 0.2273, 0.4636], ["O", 0.3378, 0.247, 0.9202], ["O", 0.2354, 0.9679, 0.7981], ["O", 0.7624, 0.67, 0.2658], ["O", 0.7517, 0.5152, 0.8779], ["Sc", 0.0283, 0.6419, 0.673], ["O", 0.5538, 0.7526, 0.1308], ["Sc", 0.4393, 0.8701, 0.4543], ["O", 0.0807, 0.7574, 0.534], ["Nd", 0.1207, 0.4777, 0.2087], ["O", 0.9043, 0.5521, 0.5755], ["Sc", 0.3541, 0.4251, 0.9937], ["O", 0.1736, 0.0129, 0.5527], ["Sc", 0.8564, 0.6537, 0.887], ["Nd", 0.9178, 0.398, 0.9711], ["O", 0.7516, 0.9472, 0.6635], ["O", 0.3964, 0.5331, 0.5311], ["O", 0.7111, 0.8077, 0.4646], ["O", 0.9806, 0.8351, 0.2972], ["O", 0.3895, 0.5976, 0.0139], ["Sc", 0.4473, 0.113, 0.9945], ["O", 0.3301, 0.7922, 0.5734], ["Sc", 0.6391, 0.7915, 0.2855], ["Sc", 0.6579, 0.7924, 0.6518], ["Sc", 0.8663, 0.9021, 0.7873], ["O", 0.4805, 0.943, 0.9673], ["O", 0.9682, 0.7976, 0.924], ["Nd", 0.0748, 0.1126, 0.7208], ["O", 0.5932, 0.6324, 0.6141], ["O", 0.1869, 0.7056, 0.7606], ["O", 0.3229, 0.0847, 0.113], ["O", 0.3341, 0.9272, 0.3217], ["Nd", 0.3551, 0.7574, 0.1485], ["Nd", 0.7066, 0.1492, 0.7512], ["Sc", 0.8703, 0.0962, 0.9735], ["O", 0.3709, 0.4505, 0.8053], ["O", 0.0616, 0.2637, 0.8675], ["Nd", 0.9374, 0.1829, 0.2947], ["O", 0.8958, 0.3297, 0.4134], ["O", 0.5273, 0.4951, 0.285], ["Nd", 0.4105, 0.6328, 0.717], ["O", 0.7607, 0.9672, 0.9272], ["O", 0.1962, 0.8145, 0.0325], ["O", 0.4114, 0.2157, 0.3448], ["O", 0.7588, 0.4248, 0.108], ["O", 0.2269, 0.6483, 0.2569], ["Sc", 0.6934, 0.9886, 0.4945], ["Sc", 0.0142, 0.4306, 0.4897], ["Sc", 0.6916, 0.0579, 0.2378], ["O", 0.809, 0.1417, 0.1359], ["O", 0.0883, 0.2838, 0.6013], ["O", 0.0148, 0.3118, 0.1389], ["O", 0.3716, 0.2492, 0.6207], ["Nd", 0.2348, 0.6176, 0.454], ["Sc", 0.4434, 0.2881, 0.7695], ["Nd", 0.8983, 0.7786, 0.1285], ["Sc", 0.4679, 0.3477, 0.2245], ["O", 0.7223, 0.9018, 0.1671], ["O", 0.1771, 0.4446, 0.9762], ["O", 0.6485, 0.2789, 0.2709], ["O", 0.8953, 0.0865, 0.7922], ["O", 0.9669, 0.5924, 0.0547], ["O", 0.8189, 0.7272, 0.7303], ["O", 0.1672, 0.4085, 0.3945], ["O", 0.5261, 0.3666, 0.0535], ["O", 0.5389, 0.7807, 0.7849], ["Nd", 0.1366, 0.9307, 0.3706], ["Nd", 0.731, 0.4968, 0.6719], ["Nd", 0.1722, 0.2093, 0.0477], ["Sc", 0.4207, 0.0674, 0.2534], ["O", 0.5545, 0.122, 0.1309], ["O", 0.0404, 0.0438, 0.9965], ["O", 0.538, 0.9251, 0.5853], ["O", 0.9792, 0.5468, 0.3497], ["O", 0.7751, 0.2433, 0.9348], ["O", 0.6708, 0.149, 0.5548], ["Nd", 0.6142, 0.5676, 0.0462], ["Nd", 0.1666, 0.3964, 0.7613], ["O", 0.0297, 0.907, 0.7343], ["Nd", 0.7727, 0.4539, 0.3081], ["Sc", 0.1789, 0.8584, 0.6518], ["Sc", 0.5352, 0.5758, 0.4447], ["Sc", 0.6798, 0.2707, 0.0901], ["O", 0.1317, 0.5239, 0.6051], ["O", 0.5645, 0.9761, 0.3437], ["O", 0.1243, 0.1202, 0.3209], ["O", 0.8018, 0.0476, 0.3698]]}, "structure_after_r2scan": {"lattice_angstrom": [[11.241, 0.066, 0.046], [0.066, 11.687, 0.12], [0.046, 0.12, 11.378]], "sites_fractional": [["Nd", 0.8942, 0.7106, 0.4345], ["Nd", 0.1484, 0.6381, 0.9537], ["Nd", 0.4455, 0.9543, 0.7679], ["Sc", 0.6406, 0.8668, 0.0131], ["Sc", 0.1204, 0.9043, 0.9173], ["O", 0.518, 0.1346, 0.819], ["O", 0.0021, 0.5448, 0.8251], ["Nd", 0.5572, 0.2845, 0.4884], ["O", 0.6081, 0.3328, 0.696], ["O", 0.4844, 0.7316, 0.3629], ["O", 0.3024, 0.3595, 0.156], ["O", 0.7402, 0.7214, 0.9964], ["O", 0.659, 0.4567, 0.4759], ["Nd", 0.2304, 0.2253, 0.4665], ["O", 0.3321, 0.2507, 0.9129], ["O", 0.246, 0.9642, 0.794], ["O", 0.7627, 0.6636, 0.2709], ["O", 0.7491, 0.5187, 0.8756], ["Sc", 0.0271, 0.6412, 0.6766], ["O", 0.5547, 0.7547, 0.1315], ["Sc", 0.4308, 0.8668, 0.4492], ["O", 0.0729, 0.7585, 0.5378], ["Nd", 0.1218, 0.4706, 0.2102], ["O", 0.8998, 0.5494, 0.5823], ["Sc", 0.3547, 0.426, 0.9911], ["O", 0.1748, 0.0152, 0.5529], ["Sc", 0.8536, 0.6547, 0.8838], ["Nd", 0.9205, 0.4039, 0.9727], ["O", 0.7372, 0.9496, 0.672], ["O", 0.3909, 0.5345, 0.5242], ["O", 0.7141, 0.8088, 0.4658], ["O", 0.9861, 0.8258, 0.2976], ["O", 0.3853, 0.5951, 0.0163], ["Sc", 0.4491, 0.1173, 0.9923], ["O", 0.3207, 0.7797, 0.5614], ["Sc", 0.6414, 0.7915, 0.2867], ["Sc", 0.6547, 0.7898, 0.651], ["Sc", 0.8648, 0.9075, 0.7885], ["O", 0.4888, 0.9503, 0.968], ["O", 0.9743, 0.7895, 0.9295], ["Nd", 0.0858, 0.1128, 0.7339], ["O", 0.5895, 0.6338, 0.6083], ["O", 0.1903, 0.7072, 0.764], ["O", 0.3208, 0.0894, 0.1107], ["O", 0.3234, 0.924, 0.3137], ["Nd", 0.3539, 0.7524, 0.1572], ["Nd", 0.7079, 0.1545, 0.747], ["Sc", 0.8793, 0.1049, 0.9673], ["O", 0.3676, 0.4546, 0.7999], ["O", 0.0524, 0.2646, 0.8748], ["Nd", 0.9311, 0.1901, 0.2971], ["O", 0.8936, 0.3299, 0.4205], ["O", 0.5323, 0.5025, 0.2677], ["Nd", 0.3991, 0.6361, 0.7082], ["O", 0.7702, 0.9708, 0.9323], ["O", 0.201, 0.8081, 0.0372], ["O", 0.411, 0.2149, 0.3479], ["O", 0.76, 0.4276, 0.1095], ["O", 0.2297, 0.6336, 0.2532], ["Sc", 0.6886, 0.9883, 0.4954], ["Sc", 0.0133, 0.4274, 0.4963], ["Sc", 0.6975, 0.0502, 0.2322], ["O", 0.8137, 0.143, 0.1342], ["O", 0.092, 0.2806, 0.6133], ["O", 0.0098, 0.3126, 0.1427], ["O", 0.3753, 0.2532, 0.6127], ["Nd", 0.2238, 0.6166, 0.4511], ["Sc", 0.4441, 0.2925, 0.7624], ["Nd", 0.904, 0.7625, 0.131], ["Sc", 0.4689, 0.35, 0.2242], ["O", 0.7318, 0.8961, 0.168], ["O", 0.1729, 0.4419, 0.9792], ["O", 0.6487, 0.2859, 0.2758], ["O", 0.8967, 0.0891, 0.7833], ["O", 0.9771, 0.5844, 0.0692], ["O", 0.8233, 0.733, 0.7275], ["O", 0.1685, 0.4032, 0.3994], ["O", 0.5259, 0.368, 0.0509], ["O", 0.5295, 0.7755, 0.7828], ["Nd", 0.1278, 0.9395, 0.3712], ["Nd", 0.7217, 0.4976, 0.6715], ["Nd", 0.1702, 0.2156, 0.0491], ["Sc", 0.4178, 0.07, 0.2531], ["O", 0.556, 0.1285, 0.1331], ["O", 0.054, 0.0482, 0.9818], ["O", 0.529, 0.9207, 0.5803], ["O", 0.9824, 0.5452, 0.3559], ["O", 0.7767, 0.249, 0.9309], ["O", 0.6663, 0.1454, 0.552], ["Nd", 0.6095, 0.569, 0.0576], ["Nd", 0.164, 0.3969, 0.7667], ["O", 0.0342, 0.911, 0.7419], ["Nd", 0.7758, 0.4561, 0.3083], ["Sc", 0.1783, 0.8598, 0.6502], ["Sc", 0.5322, 0.5767, 0.4377], ["Sc", 0.684, 0.2748, 0.0893], ["O", 0.132, 0.5235, 0.6098], ["O", 0.5628, 0.9724, 0.3391], ["O", 0.1187, 0.1245, 0.32], ["O", 0.8053, 0.0456, 0.3689]]}, "run_times": ["r²SCAN and HSE06 on the channel's crystal in our DFT code (8 atoms): 8 s on 16 vCPUs (Intel Xeon).", "melt, quench and vibrations of the glass with PET-MAD, 6 runs (100 atoms): 2,525 to 7,124 s each on 4 vCPUs (AMD EPYC).", "r²SCAN relaxation of the glass in our DFT code, 6 runs (100 atoms): 123 to 867 s each on 16 vCPUs (AMD EPYC, Intel Xeon).", "levels of the glass in our DFT code, once with HSE06 and twice with dielectric-dependent PBE0, 6 runs (100 atoms): 252 to 1,923 s each on 16 vCPUs (AMD EPYC).", "melt and quench of the insulator on the channel with PET-MAD, 10 runs (275 atoms): 796 to 2,896 s each on 16 vCPUs (AMD EPYC, Intel Xeon).", "r²SCAN relaxation of the stack in our DFT code, 10 runs (371 atoms): 306 to 599 s each on 16 vCPUs (Intel Xeon)."]}